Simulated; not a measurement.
{"formula": "In4GeSb2Te", "space_group": "I-42m", "property": "vacancy", "of": {"defect": "Sb vacancy", "charge": 0}, "method": {"name": "r²SCAN+rVV10 supercell, relaxed in a fixed cell", "program": "dft", "known_error": "In 25 pure metals the vacancy's energy was 0.3 eV from the measured one on average and up to 1.1 eV off, and five vacancies other than O's in compounds with a gap were 0.2 to 1.1 eV too low; no alloy or metallic compound was checked, and of magnetic compounds only two oxides, whose O vacancies were 0.3 and 0.9 eV too high."}, "notes": ["It is in a supercell of 64 atoms that repeats every 12.9 Å.", "In the compound the chemical potential of Sb is at most its element's, and wherever it is lower, the vacancy costs less by as much.", "Only the neutral defect was calculated, though in a crystal with a gap a charged one may cost less.", "The values leave out spin–orbit coupling.", "The remaining notes are on the crystal's structure and ground state.", "Without spin–orbit coupling, a narrow gap in r²SCAN+rVV10 of a compound of Sb, Te, Hg or Tl can be too wide as well as too narrow.", "With spin–orbit coupling a gap in r²SCAN+rVV10 is usually too narrow, so it needn't be nearer the real one than the gap without."], "caution": "Some of these results are doubtful; see the notes after them.", "structure": {"cell": {"a": 6.442, "c": 12.903}, "sites": [["In", "8i", 0.2283, 0.2283, 0.1225], ["Ge", "2a", 0, 0, 0], ["Sb", "4d", 0, 0.5, 0.25], ["Te", "2b", 0, 0, 0.5]], "relaxed_in": "r²SCAN+rVV10", "starting_structure": "a calculated one from the Materials Project"}, "values": {"formation_energy_with_its_atom_put_in_its_element_eV": 2.57, "the_same_with_no_atom_moved_eV": 2.76, "element_as": "rhombohedral Sb (space group R-3m)", "change_of_net_moment_muB": null}, "ground_state": {"method": "r²SCAN+rVV10", "program": "dft", "energy_above_hull_meV_per_atom": 6, "magnetic_order": "none"}, "notes_on_the_results": {"notes": ["In the unrelaxed cell, electrons or holes crowd the bands, for which our own rough estimate has taken 0.47 eV off. Without such corrections, relaxing gains 0.66 eV.", "Relaxing moves the nearest atoms: 4 In by 0.50 Å inwards. The distances that shorten by 0.4 Å or more, to under 3.6 Å, are 2 In–In from 4.57 to 3.29 Å.", "It has no moment in this cell, where both spins share an odd number of electrons equally, though a lone vacancy would have at least one unpaired. The crystal's gap in r²SCAN+rVV10 is 0.14 eV, and the vacancy leaves 1.0 empty states in it, about 0.1 eV above the valence band (from −0.3 to 0.2 eV in this cell). Its filled levels lie in the valence band or near it, so any electrons that it frees lie that low, which doesn't rule out a deep donor.", "A learned potential (PET-OMat) gave DFT its first guess, and found no other low minimum by pushing the atoms around this vacancy. From the undistorted crystal, DFT reached the same energy."]}, "run_times": {"this_property": ["The learned potential PET-OMat, relaxations of a supercell with a vacancy (63 atoms, 1 defect position): 26 s on 16 vCPUs (Intel Xeon).", "r²SCAN+rVV10 relaxation in a fixed cell, 3 runs (9 k-points): from 50 s (64 atoms, 5 steps) to 78 s (63 atoms, 8 steps) on 16 vCPUs (AMD EPYC), summing to 3.1 min.", "r²SCAN+rVV10 single point, 6 runs (63 atoms): from 30 s (9 k-points) to 2.2 min (9 k-points, spin-polarised) on 16 vCPUs (AMD EPYC), summing to 9.4 min.", "r²SCAN+rVV10 single point, 2 runs (8 atoms): 12 s (72 k-points) and 15 s (128 k-points) on 4 vCPUs (AMD EPYC).", "Together these used 3.5 vCPU-hours.", "Its runs, timed or not, include those on the perfect crystal, but not any shared ones behind its element's energy."]}}